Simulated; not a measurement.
{"formula": "C16H21NO2", "space_group": "P2_1", "property": "Bader charges", "method": {"name": "r²SCAN+rVV10, with Bader's analysis of the density", "program": "our DFT code", "known_error": "In our tests on over 100 crystals, our DFT code's and VASP's mean charges of an element differed by 0.01 e in the median, and by about 0.3 e at most, in perchlorates, where our DFT code's match a calculation with all the electrons."}, "notes": ["Sites are numbered by element in the order of the structure's list, and are given only where an element's atoms differ by 0.05 e or more.", "A Bader charge is not an oxidation state: in a salt it's usually smaller, and in an alloy it also counts how the atoms share the space.", "Our own script averages the atoms' charges, and gives any maximum of the density on a bond between two like atoms of a non-metal or metalloid to those atoms.", "The remaining notes are on the crystal's structure and ground state.", "In a crystal of molecules, the gap in r²SCAN+rVV10 was typically 35 to 45% narrower than by G₀W₀ in our tests."], "structure": {"cell": {"a": 10.827, "b": 5.252, "c": 11.688, "beta": 98.01}, "sites": [["C", "2a", 0.017, 0, 0.1087], ["C", "2a", 0.0144, 0.9483, 0.7727], ["C", "2a", 0.1049, 0.3651, 0.2147], ["C", "2a", 0.102, 0.5842, 0.8788], ["C", "2a", 0.1207, 0.1402, 0.1559], ["C", "2a", 0.1188, 0.8092, 0.8194], ["C", "2a", 0.1359, 0.5326, 0.5517], ["C", "2a", 0.2097, 0.7807, 0.554], ["C", "2a", 0.2301, 0.8612, 0.4328], ["C", "2a", 0.2493, 0.9021, 0.8099], ["C", "2a", 0.3159, 0.9607, 0.93], ["C", "2a", 0.3347, 0.7728, 0.6332], ["C", "2a", 0.4274, 0.5702, 0.6067], ["C", "2a", 0.4492, 0.6649, 0.8128], ["C", "2a", 0.4802, 0.0534, 0.281], ["C", "2a", 0.4866, 0.4006, 0.1307], ["H", "2a", 0.0286, 0.8257, 0.062], ["H", "2a", 0.0267, 0.1245, 0.7272], ["H", "2a", 0.0409, 0.563, 0.5084], ["H", "2a", 0.1308, 0.464, 0.6391], ["H", "2a", 0.1416, 0.8849, 0.3765], ["H", "2a", 0.1538, 0.9296, 0.5881], ["H", "2a", 0.1857, 0.4764, 0.2495], ["H", "2a", 0.1829, 0.4749, 0.9158], ["H", "2a", 0.2139, 0.0747, 0.1476], ["H", "2a", 0.1774, 0.384, 0.5038], ["H", "2a", 0.243, 0.0828, 0.7614], ["H", "2a", 0.2801, 0.0422, 0.4339], ["H", "2a", 0.2694, 0.1129, 0.9705], ["H", "2a", 0.285, 0.7191, 0.3935], ["H", "2a", 0.3229, 0.7936, 0.9865], ["H", "2a", 0.3785, 0.9633, 0.6274], ["H", "2a", 0.3784, 0.3896, 0.5888], ["H", "2a", 0.3972, 0.1678, 0.2863], ["H", "2a", 0.4448, 0.5292, 0.8833], ["H", "2a", 0.4492, 0.8594, 0.2602], ["H", "2a", 0.4732, 0.6187, 0.5321], ["O", "2a", 0.3782, 0.4579, 0.1302], ["O", "2a", 0.4401, 0.0549, 0.9226], ["N", "2a", 0.3223, 0.7167, 0.7539]], "relaxed_in": "r²SCAN+rVV10", "starting_structure": "a measured one from the Crystallography Open Database"}, "values": {"mean_charges_e": {"C": 0.18, "H": 0.03, "O": -1.19, "N": -1.06}, "charges_of_unlike_sites_e": {"C1": -0.04, "C2": -0.04, "C3": -0.03, "C4": -0.05, "C5": -0.04, "C6": -0.03, "C7": -0.03, "C8": 0.07, "C9": -0.02, "C10": 0.38, "C11": 0.41, "C12": 0.36, "C13": 0.01, "C14": 0.33, "C15": 0.01, "C16": 1.61, "H1": 0.07, "H2": 0.04, "H3": 0.01, "H4": 0.02, "H5": 0.02, "H6": -0.01, "H7": 0.06, "H8": 0.04, "H9": 0.05, "H10": 0.0, "H11": 0.02, "H12": -0.01, "H13": 0.07, "H14": -0.01, "H15": 0.08, "H16": -0.04, "H17": 0.0, "H18": 0.04, "H19": 0.07, "H20": 0.03, "H21": 0.01, "O1": -1.24, "O2": -1.15}, "mean_basin_volumes_Å3": {"C": 8.9, "H": 6.7, "O": 15.9, "N": 11.0}}, "ground_state": {"method": "r²SCAN+rVV10", "program": "our DFT code", "energy_above_hull_meV_per_atom": 142, "magnetic_order": "none"}, "notes_on_the_results": {"notes": ["The remaining notes are on the crystal's structure and ground state.", "Its volume ends 8% smaller than in the measured structure from which it began. The calculation leaves out thermal and zero-point expansion."]}, "run_times": {"this_property": ["Our DFT code, r²SCAN+rVV10 single point with Bader charges (80 atoms, 72 k-points): 52 s on 16 vCPUs (Intel Xeon)."]}}